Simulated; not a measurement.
{"formula": "AgBiMo4O14", "space_group": "I4", "property": "effective masses", "method": {"name": "r²SCAN without spin–orbit coupling or phonons, as the bare bands' conductivity masses, averaged over each edge's carriers at 300 K", "program": "The DFT code and BoltzTraP2 26.3.1"}, "notes": ["A carrier's mass is the harmonic mean over directions.", "The distance to the next band is the least at one k-point, among the states within 0.1 eV of the edge.", "A density-of-states mass gives the effective density of states at 300 K, and can lie under the conductivity mass where a band isn't parabolic.", "Spin–orbit coupling on its heavy atoms can change the masses markedly.", "Values are capped at 50 mₑ. A heavier mass is only rough, and the interpolation's noise can make it far too light.", "Coordinates of k are in the reciprocal axes of the conventional cell.", "The remaining notes are on the crystal's structure and ground state.", "r²SCAN puts Cu's and Ag's filled d levels too high, so such a compound's gap is typically 0.8 to 1.5 eV too narrow, and can close.", "With spin–orbit coupling a gap in r²SCAN is usually too narrow, so it needn't be nearer the real one than the gap without."], "caution": "Some of these results are doubtful; see the notes after them.", "structure": {"cell": {"a": 8.939, "c": 8.26}, "sites": [["Ag", "2a", 0, 0, 0.0025], ["Bi", "2a", 0, 0, 0.4089], ["Mo", "8c", 0.1226, 0.3333, 0.7178], ["O", "4b", 0, 0.5, 0.1828], ["O", "8c", 0.0656, 0.2449, 0.8917], ["O", "8c", 0.1039, 0.2095, 0.5556], ["O", "8c", 0.1097, 0.8091, 0.2365]], "relaxed_in": "r²SCAN", "starting_structure": "a calculated one from the Open Quantum Materials Database"}, "values": {"electron_mass_mₑ": 4.1, "electron_masses_by_direction_mₑ": {"in the ab plane": 3.6, "along c": 5.8}, "electron_density_of_states_mass_mₑ": 5.6, "effective_density_of_conduction_states_at_300_K_per_cm3": 3.3e+20, "conduction_bottom_at": "near k = (0, 0, 0.64)", "distance_to_the_next_conduction_band_eV": 0.08, "hole_mass_mₑ": "over 50", "hole_masses_by_direction_mₑ": {"in the ab plane": "over 50", "along c": "over 50"}, "hole_density_of_states_mass_mₑ": 27, "effective_density_of_valence_states_at_300_K_per_cm3": 3.5e+21, "valence_top_at": "zone-boundary point k = (0.5, 0, 0.5)", "distance_to_the_next_valence_band_eV": 0.24}, "ground_state": {"method": "r²SCAN", "program": "dft", "energy_above_hull_meV_per_atom": 45, "magnetic_order": "none"}, "notes_on_the_results": {"notes": ["Holes, whose edge lies at the zone-boundary point k = (0.5, 0, 0.5): 180 mₑ in the ab plane and 76 along c, with a harmonic mean of 120. Their density-of-states mass, with all bands and valleys, is 26.7 mₑ. At the edge's own wavevector, the next band lies 0.33 eV lower. Among the states within 0.1 eV of the edge, that vertical distance falls to about 0.24 eV."], "on_the_method": {"known_error": "We have no test on bands as narrow as its electrons' and holes', whose masses depend strongly on the functional, and whose real carriers often hop as small polarons."}}, "run_times": {"this_property": ["r²SCAN single point with band energies, 4 runs (20 atoms, 3×3×3 k-mesh): from 11 s (bands at 32 k-points) to 75 s (bands at 320 k-points) on 16 vCPUs (AMD EPYC), summing to 2.6 min.", "r²SCAN single point with band energies (20 atoms, 3×3×3 k-mesh, bands at 7 k-points): 13 s on 4 vCPUs (AMD EPYC).", "BoltzTraP2, band interpolation and Boltzmann transport (20 atoms, 7 bands, 218 irreducible k-points): 6 s on 4 vCPUs (AMD EPYC).", "Together these used 43 vCPU-minutes."]}}